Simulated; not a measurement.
{"formula": "YF3", "space_group": "P6_3/m", "property": "point defect", "of": {"defect": "F vacancy"}, "method": {"name": "r²SCAN supercell at one k-point, searched from several starting structures in PBEsol, corrected for its size, and set against HSE06's band edges", "program": "VASP 6.6.1, with our DFT code for the band edges and the permittivity, and pydefect 0.10.1 for the correction", "known_error": "Seven anion vacancies' levels were 0.6 eV from measured ones on average; formation energies were 0.5 eV off for Schottky and Frenkel pairs, nearly all in halides, and a like calculation of neutral oxygen vacancies was 0.8 eV off."}, "notes": ["Charges from +1 to −3 were calculated, in a supercell of 72 atoms whose images lie 10.2 Å apart. There, at one mean-value k-point, away from Γ, VASP relaxed eleven defect structures with PBEsol, and then, with r²SCAN, the best at each charge that the defect held. A relaxation stops, often at its first step in the second functional, once it is predicted to gain under 4 meV more in the first or 8 meV in the second, and that gain is counted. One that runs out of steps may have up to 50 meV left. The size correction (after Kumagai and Oba) uses a static permittivity of 6.4 to 9.0 by axis.", "The remaining notes are on the crystal's structure and ground state.", "The gap of a halide in r²SCAN is typically 25 to 35% too narrow, by our tests."], "caution": "Some of these results are doubtful; see the notes after them.", "structure": {"cell": {"a": 5.872, "c": 3.576}, "sites": [["Y", "2c", "1/3", "2/3", 0.25], ["F", "6h", 0.4053, 0.0855, 0.25]], "relaxed_in": "r²SCAN", "starting_structure": "a calculated one from the Open Quantum Materials Database"}, "values": {"host_band_gap_eV": 10.43, "stable_charges": [1, 0, -1], "transition_levels": [{"charges": "+1/0", "above_valence_band_eV": 7.31, "below_conduction_band_eV": 3.12}, {"charges": "0/-1", "above_valence_band_eV": 8.46, "below_conduction_band_eV": 1.97}], "formation_energy_with_fermi_level_at_valence_band_top_eV": {"+1": -6.45, "0": 0.86, "-1": 9.32, "-2": 19.79, "-3": 30.3}, "formation_energy_with_fermi_level_in_mid_gap_eV": -1.23, "growth_for_these_energies": {"favours_the_defect": "most", "chemical_potentials_from_elements_at_0_K_eV": {"F": -5.96}, "in_equilibrium_with": ["elemental Y"]}, "opposite_growth": {"chemical_potentials_from_elements_at_0_K_eV": {"F": -1.09}, "in_equilibrium_with": ["F₂ gas at 1000 K and 1 bar"], "adds_to_formation_energy_eV": 4.87}, "unpaired_electrons": {"+1": 0, "0": 1, "-1": 0}, "capture_of_a_carrier": {"charge_before": 0, "captures": "hole", "zero_phonon_line_eV": 7.31, "relaxation_energy_eV": 1.89, "mean_phonon_energy_meV": 40, "huang_rhys_factor": 47.6, "classical_barrier_to_nonradiative_capture_eV": 3.89, "emission_peak_if_radiative_eV": 5.42, "emission_width_at_300_K_eV": 0.8}}, "ground_state": {"method": "r²SCAN", "program": "our DFT code", "energy_above_hull_meV_per_atom": 18, "magnetic_order": "none"}, "notes_on_the_results": {"notes": ["Aligned by the mean electrostatic potential, HSE06's valence-band top lies 1.07 eV below r²SCAN's, and its conduction-band bottom 0.45 eV above r²SCAN's, whose gap is 8.91 eV with the supercell's settings. Unless it is said below, a deep level stays put while those edges move, so its depth changes by that edge's shift.", "At a charge of +1, its 3 nearest Y (at first 2.28 to 2.33 Å away) move about 0.2 Å outwards, and its 4 nearest F (at first 2.56 to 2.59 Å away) move by up to 0.4 Å inwards. At a charge of 0, with one unpaired electron and 87% of the atoms' spin on three Y, its 3 nearest Y (at first 2.28 to 2.33 Å away) move by under 0.05 Å on average, and its 4 nearest F (at first 2.56 to 2.59 Å away) move by under 0.05 Å on average. At a charge of −1, its 3 nearest Y (at first 2.28 to 2.33 Å away) move about 0.1 Å inwards, and its 4 nearest F (at first 2.56 to 2.59 Å away) move about 0.05 Å outwards.", "At a charge of −3 it or the atoms near it can rearrange, but the best such structure that was found misses being stable by 0.12 eV where it comes nearest: its 3 nearest Y (at first 2.28 to 2.33 Å away) move by 0.1 to 0.4 Å inwards, and its 4 nearest F (at first 2.56 to 2.59 Å away) move by 0.1 to 0.5 Å outwards.", "At a charge of 0 the defect can capture a hole from the valence-band top, which frees 7.31 eV. The atoms then move, by 4.6 amu^½ Å in mass-weighted distance, and give 1.89 eV to phonons, so the emission peaks at 5.42 eV. Of that relaxation, 0.58 eV is the correction for the cell's size, mostly for the ions' polarisation beyond it. The motion and its forces are only those within the cell. By the forces that set off that motion, the phonons' mean energy is 40 meV, and so the Huang–Rhys factor is 48. That makes the band 0.64 eV wide at half its height in the cold, and 0.80 eV at 300 K. The two states' parabolas cross 3.9 eV up, which is the classical barrier to capture without light. Any error in HSE06's gap passes into these energies. Stiff modes rule the phonons' mean energy, so the Huang–Rhys factor is a lower bound. The hole is taken from its band's edge, though by this method it first traps itself in this crystal, by 1.77 eV, which would lower the zero-phonon line by as much. In our tests in GaN, this method's emission peaks were 0.15 to 0.9 eV too low.", "F₂ is taken as no richer than at 1000 K and 1 bar, and all else is at 0 K. With the Fermi level less than 6.45 eV above the valence-band top, or less than 1.11 eV below the conduction-band bottom, its energy is below zero, so it would form until it had pushed the Fermi level back.", "The size correction reaches 2.3 eV, so the energy at a charge of −3 is less sure. HSE06 often makes so wide a gap too narrow, by a few tenths of an eV or, in the widest, by over 2 eV, so levels may lie further from one edge or both than is given, and one just inside the true gap may be missed. The edges' error also passes into the formation energies of charged states, and of those with a shallow or localised carrier.", "The remaining notes are on the crystal's structure and ground state.", "The crystal lies 18 meV per atom above another structure of this formula, a measured one (COD 4124705) in space group Pnma."]}, "run_times": {"this_property": ["Our DFT code, r²SCAN single point (8 atoms, 112 k-points): 5 s on 4 vCPUs (AMD EPYC).", "Our DFT code, HSE06 single point with band energies (8 atoms, 96 k-points, bands at 1 k-point): 14 s on 16 vCPUs (AMD EPYC).", "Our DFT code, r²SCAN single point with band energies (8 atoms, 200 k-points, bands at 4 k-points): 6 s on 4 vCPUs (AMD EPYC).", "Our DFT code, r²SCAN DFPT Γ-point phonons, permittivity and Born charges with their ground state (8 atoms, 112 k-points, further k-points of its own for the field's response): 13 s on 16 vCPUs (AMD EPYC).", "pydefect, finite-size charge corrections, 14 runs: 2 to 3 s each on 4 vCPUs (Intel Xeon), summing to 31 s.", "Its runs, timed or not, include those on the perfect crystal, and any on an element, but not those behind its hull of competing phases."]}}